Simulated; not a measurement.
{"material": "ScGa₂ on Ga₂AsP(110)", "family": "metallic compounds on III–V and II–VI semiconductors", "design": {"semiconductor": "Ga2AsP", "face": "(110)", "contact": "ScGa2"}, "name": "ScGa₂ on Ga₂AsP(110)", "semiconductor": "Ga2AsP", "semiconductor_face": "(110)", "contact": "ScGa2", "contact_structure": "relaxed from COD 1523235", "contact_space_group": "Imma", "spin": "none, so any magnetic order is left out", "terminating_element": null, "segregated_element": null, "method": "Periodic cells of alternating semiconductor and contact, each with two interfaces and its own orientation of the contact, which takes the strain. The learned potential PET-MAD chose each cell's endings and arrangement. Our DFT code then relaxed all but the semiconductor's middle in r²SCAN (PAW, 480 eV). A barrier joins r²SCAN's Fermi level to the bulk's HSE06 band edges through the electrostatic potential in that middle, with spin–orbit coupling in the valence edge. It and the interface energy are means of the cell's two interfaces. The interface energy is against the bulk semiconductor and the strained contact, whose strain energy is the learned potential's, at the chemical potentials given, which are in the middle of any range that is left free, and against the pure element for any added atoms. That with no reservoir has each cell at the potentials that favour it least, of those that the two crystals allow with the difference between the two mixed elements held as given. A relaxation has settled once its forces are under 0.12 eV/Å and the next step promises under 0.03 eV, or once they are under 0.35 eV/Å and two steps have gained under 0.03 eV.", "check_against_measurements": {"summary": "This method failed its comparison with measurements on such contacts. Against 47 published barriers of cleanly laid contacts on III–V crystals, nearly all pure metals and two on an antimony-covered face, it was 0.30 eV off (root mean square), and 0.19 eV too low on average. The difference between two contacts on one crystal was 0.22 eV off, which is worse than the 0.17 eV of predicting none, though the difference between two semiconductors under one metal did beat that. These compounds, the ordered alloys and interface energies are unchecked. So these values are this method's, and aren't known to be a real contact's.", "properties": {}}, "notes": ["arsenic's chemical potential is against its layers as r²SCAN relaxed them, which lie much further apart than in grey arsenic", "every interface is clean and at 0 K; the search lets the outer 3 to 4 Å of each crystal mix, which for a reactive metal can take up most or all of the contact, as that may be only 11 Å thick", "the search is short and can miss the lowest arrangement, and the barriers have no image lowering or band bending", "the k-mesh is shifted to leave out the zone's centre, so states at a band's very edge aren't sampled; a negative barrier means that the Fermi level lies in the band, and its size is rough", "VASP supplied the band edges' small steps from the k-mesh to the true extrema, and the spin–orbit shift", "the two mixed elements' chemical potentials differ as the energies of formation of GaAs and GaP do, or as nearly as the contact allows", "Ga₂AsP is an ordered crystal, which stands for the alloy with equal parts"], "caution": "Some of these results are doubtful; see the notes after them.", "electron_barrier_eV": 0.98, "hole_barrier_eV": 0.83, "hse06_band_gap_eV": 1.81, "interface_energy_J_per_m2": 0.47, "interface_energy_with_no_reservoir_J_per_m2": 1.09, "values_are": "means over the cells", "cells_without_a_result": 0, "barrier_standard_error_eV": 0.07, "barrier_standard_error_is": "from the 0.14 eV by which such a contact's cells usually scatter", "chemical_potentials_against_the_elements_eV": {"Ga": -0.44, "As": -0.44, "P": -0.59, "Sc": -1.03}, "cells": [{"contact_face": "(101)", "contact_strains_percent": [2.4, -2.7], "area_angstrom2": 87.4, "formula": "As28Ga86P24Sc27", "electron_barrier_eV": 0.88, "hole_barrier_eV": 0.92, "interface_energy_J_per_m2": 0.54, "rough_electron_barriers_at_the_semiconductors_upper_and_lower_faces_from_the_field_in_its_middle_eV": [1.02, 0.75], "k_mesh": [6, 2, 1], "largest_force_eV_per_angstrom": 0.03, "relaxation_settled": true, "thickest_mixed_layer_angstrom": 0.3, "contact_atoms": 63, "contact_atoms_over_3.6_angstrom_from_the_semiconductors": 41, "structure_from_the_learned_potential": {"lattice_angstrom": [[0.0, 5.561, 0.0], [-15.722, 0.0, 0.0], [1.554, -2.377, 38.463]], "species": ["Ga", "Ga", "Ga", "Ga", "Ga", "Ga", "Ga", "Ga", "Ga", "Ga", "Ga", "Ga", "Sc", "Sc", "Sc", "Sc", "Sc", "Sc", "Sc", "Ga", "As", "Sc", "Ga", "Ga", "As", "Ga", "As", "As", "P", "P", "P", "Ga", "P", "Ga", "Ga", "Ga", "Ga", "Ga", "Ga", "Ga", "As", "As", "As", "As", "Ga", "P", "Ga", "P", "Ga", "P", "Ga", "P", "As", "Ga", "As", "Ga", "As", "Ga", "As", "Ga", "Ga", "P", "Ga", "P", "Ga", "P", "Ga", "P", "As", "Ga", "As", "Ga", "As", "Ga", "As", "Ga", "Ga", "P", "Ga", "P", "Ga", "P", "Ga", "P", "As", "Ga", "As", "Ga", "As", "Ga", "As", "Ga", "Ga", "P", "Ga", "P", "Ga", "P", "Ga", "P", "As", "As", "As", "As", "Ga", "Ga", "Ga", "Ga", "Ga", "Ga", "P", "Ga", "Ga", "P", "P", "P", "As", "Ga", "As", "Sc", "As", "Ga", "Sc", "As", "Sc", "Sc", "Sc", "Sc", "Sc", "Ga", "Ga", "Ga", "Ga", "Ga", "Ga", "Ga", "Ga", "Ga", "Ga", "Ga", "Ga", "Sc", "Sc", "Sc", "Sc", "Sc", "Sc", "Ga", "Ga", "Ga", "Ga", "Ga", "Ga", "Ga", "Ga", "Ga", "Ga", "Ga", "Ga", "Sc", "Sc", "Sc", "Sc", "Sc", "Sc"], "cartesian_positions_angstrom": [[-10.103, 2.322, -16.374], [-1.795, 2.661, -16.39], [-4.964, 0.438, -16.328], [-12.42, 0.949, -16.308], [-7.076, 4.453, -16.279], [-15.39, 4.313, -16.226], [-3.703, 4.07, -15.235], [-10.94, 4.819, -15.139], [-8.773, 0.507, -15.057], [-5.758, 2.591, -15.008], [-0.546, 0.97, -14.965], [-14.218, 2.484, -14.828], [-3.254, 1.234, -14.224], [-8.427, 3.125, -14.197], [-11.53, 2.418, -14.002], [-13.544, 5.166, -13.928], [-1.342, 4.093, -13.883], [-6.286, 5.57, -13.714], [-10.084, 5.594, -12.492], [-5.372, 2.583, -12.263], [-3.85, 4.858, -12.198], [-0.06, 1.526, -12.155], [-2.668, 2.591, -11.911], [-12.891, 1.573, -11.894], [-15.407, 4.315, -11.892], [-9.847, 2.738, -11.782], [-7.755, 4.198, -11.804], [-12.096, 4.009, -11.699], [-5.847, 1.547, -9.967], [-1.947, 1.472, -9.859], [-9.84, 1.334, -9.845], [-3.938, 5.697, -9.89], [-13.844, 1.336, -9.74], [-7.751, 5.692, -9.848], [-0.019, 5.46, -9.755], [-11.878, 5.495, -9.713], [-5.878, 2.753, -7.914], [-9.772, 2.709, -7.854], [-1.994, 2.733, -7.846], [-13.751, 2.742, -7.824], [-3.925, 4.205, -7.944], [-7.837, 4.195, -7.905], [-0.024, 4.135, -7.782], [-11.756, 4.109, -7.779], [-11.775, 0.059, -5.861], [-13.756, 1.377, -5.889], [-7.834, 0.035, -5.898], [-9.802, 1.374, -5.897], [-3.948, 0.027, -5.918], [-5.889, 1.403, -5.934], [-0.016, 0.075, -5.858], [-1.988, 1.384, -5.898], [-11.791, 4.171, -3.931], [-13.756, 2.732, -3.931], [-7.861, 4.171, -3.931], [-9.826, 2.732, -3.931], [-3.93, 4.171, -3.931], [-5.896, 2.732, -3.931], [0.0, 4.171, -3.931], [-1.965, 2.732, -3.931], [-11.791, 0.049, -1.965], [-13.756, 1.39, -1.965], [-7.861, 0.049, -1.965], [-9.826, 1.39, -1.965], [-3.93, 0.049, -1.965], [-5.896, 1.39, -1.965], [0.0, 0.049, -1.965], [-1.965, 1.39, -1.965], [-11.791, 4.171, 0.0], [-13.756, 2.732, 0.0], [-7.861, 4.171, 0.0], [-9.826, 2.732, 0.0], [-3.93, 4.171, 0.0], [-5.896, 2.732, 0.0], [0.0, 4.171, 0.0], [-1.965, 2.732, 0.0], [-11.791, 0.049, 1.965], [-13.756, 1.39, 1.965], [-7.861, 0.049, 1.965], [-9.826, 1.39, 1.965], [-3.93, 0.049, 1.965], [-5.896, 1.39, 1.965], [0.0, 0.049, 1.965], [-1.965, 1.39, 1.965], [-11.791, 4.171, 3.931], [-13.756, 2.732, 3.931], [-7.861, 4.171, 3.931], [-9.826, 2.732, 3.931], [-3.93, 4.171, 3.931], [-5.896, 2.732, 3.931], [0.0, 4.171, 3.931], [-1.965, 2.732, 3.931], [-11.819, 0.065, 5.864], [-13.784, 1.391, 5.906], [-7.845, 0.041, 5.897], [-9.826, 1.363, 5.864], [-3.923, 0.037, 5.907], [-5.888, 1.387, 5.887], [-0.012, 0.03, 5.924], [-1.962, 1.393, 5.907], [-11.812, 4.09, 7.756], [-3.913, 4.173, 7.885], [-7.855, 4.157, 7.869], [-15.731, 4.196, 7.953], [-9.8, 2.724, 7.786], [-1.95, 2.74, 7.872], [-5.884, 2.727, 7.849], [-13.808, 2.706, 7.894], [-11.873, 5.518, 9.639], [-3.894, 5.682, 9.804], [-9.878, 1.35, 9.71], [-7.854, 5.571, 9.851], [-0.037, 5.65, 9.94], [-5.909, 1.396, 9.812], [-1.954, 1.527, 9.908], [-13.788, 1.425, 9.913], [-11.672, 4.336, 11.784], [-9.583, 2.473, 11.806], [-3.882, 4.588, 11.981], [-12.205, 1.662, 11.943], [-7.799, 4.177, 11.959], [-2.09, 2.868, 12.059], [-5.564, 2.636, 12.049], [-15.663, 4.441, 12.224], [-15.489, 1.752, 13.306], [-9.895, 5.416, 13.511], [-13.381, 4.386, 13.853], [-2.826, 0.592, 13.884], [-8.111, 2.592, 14.164], [-12.996, 1.56, 14.614], [-5.534, 1.449, 14.665], [-10.838, 3.008, 14.736], [-2.545, 3.34, 14.793], [-0.43, 4.9, 14.78], [-7.578, 5.427, 14.939], [-14.792, 3.069, 15.946], [-11.7, 5.292, 15.971], [-4.356, 5.046, 15.989], [-1.183, 1.558, 16.012], [-6.37, 3.496, 16.12], [-9.581, 1.239, 16.142], [-3.88, 2.158, 17.054], [-14.39, 0.29, 16.975], [-9.151, 4.001, 17.008], [-1.799, 4.676, 17.475], [-12.27, 2.814, 17.462], [-6.988, 1.048, 17.529], [-1.372, 1.862, 18.508], [-11.911, 5.608, 18.489], [-6.614, 3.744, 18.578], [-14.962, 3.379, 18.466], [-9.766, 1.564, 18.603], [-4.49, 5.268, 18.499], [-5.298, 1.875, 19.698], [-15.786, 5.564, 19.605], [-10.601, 3.786, 19.659], [-3.18, 3.393, 19.636], [-13.668, 1.578, 19.711], [-8.419, 5.254, 19.633], [-2.791, 0.526, 20.633], [-13.319, 4.349, 20.69], [-8.034, 2.466, 20.671], [-0.65, 3.103, 21.159], [-11.146, 1.33, 21.256], [-5.875, 4.931, 21.124]]}, "structure_relaxed_in_r2scan": {"lattice_angstrom": [[0.0, 5.561, 0.0], [-15.722, 0.0, 0.0], [1.546, -2.334, 38.428]], "species": ["Ga", "Ga", "Ga", "Ga", "Ga", "Ga", "Ga", "Ga", "Ga", "Ga", "Ga", "Ga", "Sc", "Sc", "Sc", "Sc", "Sc", "Sc", "Sc", "Ga", "As", "Sc", "Ga", "Ga", "As", "Ga", "As", "As", "P", "P", "P", "Ga", "P", "Ga", "Ga", "Ga", "Ga", "Ga", "Ga", "Ga", "As", "As", "As", "As", "Ga", "P", "Ga", "P", "Ga", "P", "Ga", "P", "As", "Ga", "As", "Ga", "As", "Ga", "As", "Ga", "Ga", "P", "Ga", "P", "Ga", "P", "Ga", "P", "As", "Ga", "As", "Ga", "As", "Ga", "As", "Ga", "Ga", "P", "Ga", "P", "Ga", "P", "Ga", "P", "As", "Ga", "As", "Ga", "As", "Ga", "As", "Ga", "Ga", "P", "Ga", "P", "Ga", "P", "Ga", "P", "As", "As", "As", "As", "Ga", "Ga", "Ga", "Ga", "Ga", "Ga", "P", "Ga", "Ga", "P", "P", "P", "As", "Ga", "As", "Sc", "As", "Ga", "Sc", "As", "Sc", "Sc", "Sc", "Sc", "Sc", "Ga", "Ga", "Ga", "Ga", "Ga", "Ga", "Ga", "Ga", "Ga", "Ga", "Ga", "Ga", "Sc", "Sc", "Sc", "Sc", "Sc", "Sc", "Ga", "Ga", "Ga", "Ga", "Ga", "Ga", "Ga", "Ga", "Ga", "Ga", "Ga", "Ga", "Sc", "Sc", "Sc", "Sc", "Sc", "Sc"], "cartesian_positions_angstrom": [[-10.137, 2.322, -16.331], [-1.806, 2.692, -16.352], [-4.994, 0.474, -16.276], [-12.412, 0.937, -16.319], [-7.064, 4.471, -16.26], [-15.403, 4.324, -16.225], [-3.746, 4.1, -15.25], [-10.954, 4.812, -15.157], [-8.793, 0.528, -15.073], [-5.811, 2.615, -14.954], [-0.544, 0.981, -14.967], [-14.24, 2.451, -14.933], [-3.248, 1.253, -14.232], [-8.486, 3.165, -14.201], [-11.583, 2.443, -13.975], [-13.614, 5.122, -13.978], [-1.365, 4.123, -13.859], [-6.3, 5.537, -13.658], [-10.119, 5.572, -12.531], [-5.142, 2.501, -12.218], [-3.845, 4.885, -12.219], [0.093, 1.598, -12.144], [-2.609, 2.499, -11.898], [-12.796, 1.389, -11.894], [-15.425, 4.357, -11.879], [-9.921, 2.739, -11.742], [-7.817, 4.179, -11.784], [-12.187, 3.988, -11.681], [-5.848, 1.522, -9.954], [-1.941, 1.459, -9.82], [-9.825, 1.348, -9.804], [-3.932, 5.677, -9.903], [-13.827, 1.317, -9.743], [-7.765, 5.69, -9.852], [-0.034, 5.488, -9.749], [-11.84, 5.502, -9.728], [-5.881, 2.749, -7.926], [-9.771, 2.717, -7.834], [-1.993, 2.736, -7.838], [-13.752, 2.738, -7.847], [-3.93, 4.202, -7.93], [-7.836, 4.198, -7.9], [-0.02, 4.134, -7.788], [-11.758, 4.114, -7.784], [-11.78, 0.06, -5.872], [-13.754, 1.387, -5.891], [-7.835, 0.04, -5.904], [-9.803, 1.377, -5.882], [-3.947, 0.034, -5.92], [-5.89, 1.41, -5.929], [-0.008, 0.072, -5.872], [-1.984, 1.386, -5.888], [-11.791, 4.171, -3.931], [-13.756, 2.732, -3.931], [-7.861, 4.171, -3.931], [-9.826, 2.732, -3.931], [-3.93, 4.171, -3.931], [-5.896, 2.732, -3.931], [0.0, 4.171, -3.931], [-1.965, 2.732, -3.931], [-11.791, 0.049, -1.965], [-13.756, 1.39, -1.965], [-7.861, 0.049, -1.965], [-9.826, 1.39, -1.965], [-3.93, 0.049, -1.965], [-5.896, 1.39, -1.965], [0.0, 0.049, -1.965], [-1.965, 1.39, -1.965], [-11.791, 4.171, 0.0], [-13.756, 2.732, 0.0], [-7.861, 4.171, 0.0], [-9.826, 2.732, 0.0], [-3.93, 4.171, 0.0], [-5.896, 2.732, 0.0], [0.0, 4.171, 0.0], [-1.965, 2.732, 0.0], [-11.791, 0.049, 1.965], [-13.756, 1.39, 1.965], [-7.861, 0.049, 1.965], [-9.826, 1.39, 1.965], [-3.93, 0.049, 1.965], [-5.896, 1.39, 1.965], [0.0, 0.049, 1.965], [-1.965, 1.39, 1.965], [-11.791, 4.171, 3.931], [-13.756, 2.732, 3.931], [-7.861, 4.171, 3.931], [-9.826, 2.732, 3.931], [-3.93, 4.171, 3.931], [-5.896, 2.732, 3.931], [0.0, 4.171, 3.931], [-1.965, 2.732, 3.931], [-11.807, 0.065, 5.87], [-13.775, 1.392, 5.895], [-7.841, 0.047, 5.904], [-9.817, 1.369, 5.861], [-3.921, 0.045, 5.909], [-5.884, 1.397, 5.895], [-0.005, 0.038, 5.923], [-1.957, 1.396, 5.897], [-11.799, 4.092, 7.756], [-3.907, 4.177, 7.883], [-7.85, 4.164, 7.876], [-15.722, 4.206, 7.94], [-9.793, 2.72, 7.794], [-1.937, 2.739, 7.864], [-5.881, 2.733, 7.87], [-13.801, 2.709, 7.88], [-11.857, 5.545, 9.629], [-3.884, 5.692, 9.804], [-9.864, 1.359, 9.719], [-7.847, 5.571, 9.877], [-0.014, 5.645, 9.958], [-5.905, 1.403, 9.822], [-1.936, 1.517, 9.876], [-13.76, 1.42, 9.864], [-11.699, 4.367, 11.774], [-9.544, 2.43, 11.827], [-3.861, 4.574, 11.954], [-12.231, 1.743, 11.956], [-7.769, 4.169, 12.007], [-2.055, 2.85, 12.025], [-5.501, 2.6, 12.097], [-15.614, 4.429, 12.217], [-15.525, 1.718, 13.411], [-9.908, 5.381, 13.508], [-13.418, 4.376, 13.881], [-2.871, 0.603, 13.907], [-8.097, 2.546, 14.165], [-12.982, 1.537, 14.633], [-5.524, 1.445, 14.707], [-10.849, 2.975, 14.788], [-2.629, 3.366, 14.833], [-0.472, 4.865, 14.833], [-7.567, 5.383, 14.955], [-14.811, 3.027, 15.966], [-11.67, 5.26, 15.926], [-4.362, 5.048, 16.039], [-1.211, 1.553, 15.983], [-6.35, 3.483, 16.089], [-9.575, 1.189, 16.122], [-3.882, 2.137, 17.093], [-14.389, 0.234, 16.967], [-9.144, 3.972, 16.997], [-1.829, 4.719, 17.537], [-12.298, 2.857, 17.453], [-7.002, 1.074, 17.526], [-1.38, 1.898, 18.489], [-11.905, 5.642, 18.447], [-6.634, 3.764, 18.546], [-14.989, 3.39, 18.494], [-9.775, 1.59, 18.599], [-4.523, 5.281, 18.545], [-5.308, 1.907, 19.672], [-15.785, 5.594, 19.578], [-10.6, 3.816, 19.606], [-3.2, 3.404, 19.666], [-13.682, 1.582, 19.679], [-8.442, 5.279, 19.622], [-2.792, 0.529, 20.636], [-13.311, 4.356, 20.67], [-8.044, 2.474, 20.664], [-0.683, 3.168, 21.157], [-11.166, 1.37, 21.192], [-5.918, 5.007, 21.083]]}}, {"contact_face": "(110)", "contact_strains_percent": [1.3, -5.8], "area_angstrom2": 87.4, "formula": "As26Ga99P28Sc28", "electron_barrier_eV": 0.99, "hole_barrier_eV": 0.82, "interface_energy_J_per_m2": 0.35, "k_mesh": [4, 2, 1], "largest_force_eV_per_angstrom": 0.11, "relaxation_settled": true, "thickest_mixed_layer_angstrom": 1.0, "contact_atoms": 75, "contact_atoms_over_3.6_angstrom_from_the_semiconductors": 50, "structure_from_the_learned_potential": {"lattice_angstrom": [[-7.861, 0.0, 0.0], [-3.93, -11.122, 0.0], [4.107, 2.393, 41.533]], "species": ["Ga", "Ga", "Ga", "Ga", "Ga", "Ga", "Sc", "Sc", "Sc", "Ga", "Ga", "Ga", "Ga", "Ga", "Sc", "Sc", "Sc", "As", "Ga", "As", "Ga", "Sc", "P", "P", "P", "Ga", "Ga", "Ga", "P", "Ga", "Ga", "Ga", "Ga", "Ga", "As", "As", "As", "As", "Ga", "P", "Ga", "P", "Ga", "P", "Ga", "P", "As", "Ga", "As", "Ga", "As", "Ga", "As", "Ga", "Ga", "P", "Ga", "P", "Ga", "P", "Ga", "P", "As", "Ga", "As", "Ga", "As", "Ga", "As", "Ga", "Ga", "P", "Ga", "P", "Ga", "P", "Ga", "P", "As", "Ga", "As", "Ga", "As", "Ga", "As", "Ga", "Ga", "P", "Ga", "P", "Ga", "P", "Ga", "P", "As", "As", "As", "As", "Ga", "Ga", "Ga", "Ga", "Ga", "P", "Ga", "Ga", "Ga", "P", "P", "P", "Ga", "Ga", "As", "Ga", "As", "As", "Ga", "As", "P", "P", "Ga", "P", "Ga", "P", "Sc", "Sc", "Sc", "Ga", "Ga", "Ga", "Ga", "Ga", "Ga", "Sc", "Sc", "Sc", "Ga", "Ga", "Ga", "Ga", "Ga", "Ga", "Sc", "Sc", "Sc", "Ga", "Ga", "Ga", "Ga", "Ga", "Ga", "Sc", "Sc", "Sc", "Ga", "Ga", "Ga", "Ga", "Ga", "Ga", "Sc", "Sc", "Sc", "Ga", "Ga", "Ga", "Ga", "Ga", "Ga", "Sc", "Sc", "Sc", "Ga", "Ga", "Ga", "Ga", "Ga", "Ga", "Sc", "Sc", "Sc"], "cartesian_positions_angstrom": [[-9.278, -10.211, -15.017], [-1.504, -2.775, -14.999], [-9.677, -7.787, -15.436], [-5.707, -6.628, -15.066], [-5.407, -4.101, -15.075], [-1.304, -0.262, -14.971], [-8.041, -5.217, -14.384], [-4.145, -1.619, -14.299], [-4.182, -8.856, -14.098], [-6.885, -10.11, -13.523], [-3.107, -4.07, -13.461], [-2.621, -6.471, -13.495], [-6.903, -2.813, -13.428], [-6.993, -0.224, -13.406], [-9.246, -9.058, -12.321], [-5.537, -5.266, -12.326], [-1.417, -2.366, -11.922], [-7.926, -6.642, -11.992], [-6.114, -8.423, -11.82], [-3.577, -0.821, -11.839], [-3.807, -7.486, -11.588], [-6.043, -1.51, -10.97], [-1.94, -4.023, -9.907], [-10.009, -9.796, -9.931], [-5.81, -4.059, -9.911], [-0.349, -0.103, -10.097], [-3.795, -5.533, -9.914], [-7.868, -5.386, -9.854], [-5.963, -9.579, -9.715], [-7.893, -10.876, -9.604], [-1.91, -2.861, -7.854], [-9.866, -8.427, -7.921], [-5.895, -2.86, -7.806], [-5.87, -8.277, -7.774], [-7.85, -1.378, -7.916], [-7.892, -6.939, -7.938], [-3.895, -6.884, -7.868], [-3.91, -1.429, -7.836], [-7.892, -5.551, -5.922], [-9.82, -9.723, -5.916], [-3.909, -5.508, -5.88], [-5.881, -9.726, -5.895], [-7.86, -11.066, -5.887], [-5.91, -4.212, -5.883], [-3.908, -11.083, -5.911], [-1.962, -4.17, -5.879], [-7.861, -6.951, -3.931], [-9.826, -8.391, -3.931], [-3.93, -6.951, -3.931], [-5.896, -8.391, -3.931], [-3.93, -1.39, -3.931], [-5.896, -2.83, -3.931], [-7.861, -1.39, -3.931], [-1.965, -2.83, -3.931], [-7.861, -5.512, -1.965], [-9.826, -9.732, -1.965], [-3.93, -5.512, -1.965], [-5.896, -9.732, -1.965], [-7.861, -11.073, -1.965], [-5.896, -4.171, -1.965], [-3.93, -11.073, -1.965], [-1.965, -4.171, -1.965], [-7.861, -6.951, 0.0], [-9.826, -8.391, 0.0], [-3.93, -6.951, 0.0], [-5.896, -8.391, 0.0], [-3.93, -1.39, 0.0], [-5.896, -2.83, 0.0], [-7.861, -1.39, 0.0], [-1.965, -2.83, 0.0], [-7.861, -5.512, 1.965], [-9.826, -9.732, 1.965], [-3.93, -5.512, 1.965], [-5.896, -9.732, 1.965], [-7.861, -11.073, 1.965], [-5.896, -4.171, 1.965], [-3.93, -11.073, 1.965], [-1.965, -4.171, 1.965], [-7.861, -6.951, 3.931], [-9.826, -8.391, 3.931], [-3.93, -6.951, 3.931], [-5.896, -8.391, 3.931], [-3.93, -1.39, 3.931], [-5.896, -2.83, 3.931], [-7.861, -1.39, 3.931], [-1.965, -2.83, 3.931], [-7.858, -5.527, 5.907], [-9.831, -9.744, 5.864], [-3.944, -5.527, 5.906], [-5.902, -9.736, 5.903], [-7.864, -11.083, 5.9], [-5.9, -4.172, 5.906], [-3.939, -11.08, 5.899], [-1.972, -4.193, 5.881], [-7.879, -1.423, 7.862], [-3.928, -1.396, 7.873], [-3.944, -6.946, 7.891], [-7.863, -6.95, 7.892], [-9.839, -8.382, 7.792], [-1.986, -2.848, 7.828], [-5.891, -2.825, 7.872], [-5.897, -8.396, 7.87], [-7.876, 0.024, 9.806], [-9.847, -9.786, 9.691], [-3.955, -5.524, 9.882], [-7.87, -5.48, 9.857], [-3.945, 0.016, 9.861], [-1.989, -4.18, 9.796], [-5.902, -9.763, 9.843], [-5.906, -4.156, 9.858], [-9.869, -8.312, 11.487], [-2.088, -2.786, 11.689], [-7.854, -7.007, 11.746], [-5.817, -8.336, 11.737], [-3.91, -6.865, 11.895], [-7.901, -1.432, 11.846], [-5.829, -2.826, 11.824], [-3.946, -1.288, 11.929], [-9.784, -9.726, 13.321], [-1.909, -4.245, 13.572], [-11.773, -10.882, 13.676], [-5.854, -9.495, 13.84], [-8.611, -6.267, 13.917], [-5.514, -3.868, 14.016], [-3.792, -5.82, 14.41], [-3.926, 0.032, 14.29], [-7.825, -2.606, 14.517], [-6.649, -5.519, 15.268], [-9.735, -8.652, 15.365], [-5.705, -7.804, 15.559], [-6.355, -0.376, 15.644], [-2.07, -3.983, 15.924], [-2.322, -1.604, 15.737], [-4.938, -10.382, 16.396], [-4.976, -2.774, 16.382], [-8.903, -6.491, 16.711], [-7.559, -8.938, 17.028], [-3.587, -7.86, 17.11], [-3.64, -5.305, 17.266], [-7.458, -1.642, 17.464], [-3.382, -0.291, 17.517], [-7.401, -4.128, 17.346], [-2.194, -2.852, 18.47], [-6.024, -6.543, 18.152], [-9.986, -10.195, 18.157], [-8.356, -7.817, 19.239], [-0.907, -0.324, 19.107], [-4.693, -4.049, 19.122], [-4.885, -1.556, 19.045], [-8.569, -5.302, 19.222], [-4.442, -8.992, 19.259], [-3.228, -6.477, 19.916], [-7.236, -10.294, 20.091], [-7.216, -2.818, 20.069], [-5.762, -5.329, 20.952], [-9.923, -9.0, 20.792], [-1.792, -1.586, 21.055], [-1.738, -4.079, 21.113], [-5.994, -7.814, 20.792], [-5.687, -0.338, 21.062], [-4.408, -2.863, 21.777], [-8.352, -6.558, 21.875], [-4.437, -10.295, 21.884], [-2.882, -7.822, 22.812], [-3.16, -0.368, 22.704], [-7.11, -4.104, 22.677], [-6.954, -1.609, 22.757], [-3.23, -5.351, 22.6], [-6.792, -9.014, 22.871], [-5.568, -6.563, 23.568], [-9.538, -10.289, 23.758], [-1.642, -2.788, 23.71], [-7.972, -5.314, 24.701], [-4.334, -9.01, 24.468], [-4.278, -1.634, 24.504], [-3.988, -4.125, 24.626], [-8.319, -7.798, 24.413], [-8.113, -0.382, 24.586], [-6.674, -2.835, 25.344], [-2.777, -6.592, 25.394], [-6.705, -10.366, 25.386]]}, "structure_relaxed_in_r2scan": {"lattice_angstrom": [[-7.861, 0.0, 0.0], [-3.93, -11.122, 0.0], [4.142, 2.434, 41.538]], "species": ["Ga", "Ga", "Ga", "Ga", "Ga", "Ga", "Sc", "Sc", "Sc", "Ga", "Ga", "Ga", "Ga", "Ga", "Sc", "Sc", "Sc", "As", "Ga", "As", "Ga", "Sc", "P", "P", "P", "Ga", "Ga", "Ga", "P", "Ga", "Ga", "Ga", "Ga", "Ga", "As", "As", "As", "As", "Ga", "P", "Ga", "P", "Ga", "P", "Ga", "P", "As", "Ga", "As", "Ga", "As", "Ga", "As", "Ga", "Ga", "P", "Ga", "P", "Ga", "P", "Ga", "P", "As", "Ga", "As", "Ga", "As", "Ga", "As", "Ga", "Ga", "P", "Ga", "P", "Ga", "P", "Ga", "P", "As", "Ga", "As", "Ga", "As", "Ga", "As", "Ga", "Ga", "P", "Ga", "P", "Ga", "P", "Ga", "P", "As", "As", "As", "As", "Ga", "Ga", "Ga", "Ga", "Ga", "P", "Ga", "Ga", "Ga", "P", "P", "P", "Ga", "Ga", "As", "Ga", "As", "As", "Ga", "As", "P", "P", "Ga", "P", "Ga", "P", "Sc", "Sc", "Sc", "Ga", "Ga", "Ga", "Ga", "Ga", "Ga", "Sc", "Sc", "Sc", "Ga", "Ga", "Ga", "Ga", "Ga", "Ga", "Sc", "Sc", "Sc", "Ga", "Ga", "Ga", "Ga", "Ga", "Ga", "Sc", "Sc", "Sc", "Ga", "Ga", "Ga", "Ga", "Ga", "Ga", "Sc", "Sc", "Sc", "Ga", "Ga", "Ga", "Ga", "Ga", "Ga", "Sc", "Sc", "Sc", "Ga", "Ga", "Ga", "Ga", "Ga", "Ga", "Sc", "Sc", "Sc"], "cartesian_positions_angstrom": [[-9.371, -10.193, -15.011], [-1.543, -2.775, -15.012], [-9.701, -7.762, -15.362], [-5.711, -6.582, -15.064], [-5.525, -4.055, -15.107], [-1.402, -0.272, -14.953], [-8.12, -5.284, -14.375], [-4.18, -1.601, -14.345], [-4.234, -8.869, -14.121], [-6.934, -10.081, -13.504], [-3.12, -4.013, -13.482], [-2.924, -6.408, -13.605], [-6.937, -2.81, -13.422], [-7.06, -0.217, -13.358], [-9.314, -9.008, -12.324], [-5.544, -5.256, -12.349], [-1.456, -2.337, -11.974], [-7.918, -6.638, -11.969], [-6.133, -8.391, -11.802], [-3.642, -0.801, -11.872], [-3.808, -7.5, -11.581], [-6.067, -1.539, -10.967], [-1.933, -4.014, -9.917], [-10.009, -9.814, -9.907], [-5.809, -4.074, -9.901], [-0.349, -0.096, -10.079], [-3.797, -5.538, -9.926], [-7.864, -5.387, -9.847], [-5.977, -9.597, -9.719], [-7.911, -10.885, -9.623], [-1.926, -2.864, -7.86], [-9.878, -8.433, -7.922], [-5.901, -2.844, -7.81], [-5.882, -8.289, -7.788], [-7.865, -1.375, -7.903], [-7.903, -6.937, -7.93], [-3.904, -6.892, -7.874], [-3.914, -1.428, -7.84], [-7.894, -5.542, -5.921], [-9.825, -9.722, -5.912], [-3.918, -5.509, -5.887], [-5.884, -9.723, -5.891], [-7.86, -11.064, -5.894], [-5.913, -4.206, -5.881], [-3.915, -11.08, -5.911], [-1.969, -4.172, -5.88], [-7.861, -6.951, -3.931], [-9.826, -8.391, -3.931], [-3.93, -6.951, -3.931], [-5.896, -8.391, -3.931], [-3.93, -1.39, -3.931], [-5.896, -2.83, -3.931], [-7.861, -1.39, -3.931], [-1.965, -2.83, -3.931], [-7.861, -5.512, -1.965], [-9.826, -9.732, -1.965], [-3.93, -5.512, -1.965], [-5.896, -9.732, -1.965], [-7.861, -11.073, -1.965], [-5.896, -4.171, -1.965], [-3.93, -11.073, -1.965], [-1.965, -4.171, -1.965], [-7.861, -6.951, 0.0], [-9.826, -8.391, 0.0], [-3.93, -6.951, 0.0], [-5.896, -8.391, 0.0], [-3.93, -1.39, 0.0], [-5.896, -2.83, 0.0], [-7.861, -1.39, 0.0], [-1.965, -2.83, 0.0], [-7.861, -5.512, 1.965], [-9.826, -9.732, 1.965], [-3.93, -5.512, 1.965], [-5.896, -9.732, 1.965], [-7.861, -11.073, 1.965], [-5.896, -4.171, 1.965], [-3.93, -11.073, 1.965], [-1.965, -4.171, 1.965], [-7.861, -6.951, 3.931], [-9.826, -8.391, 3.931], [-3.93, -6.951, 3.931], [-5.896, -8.391, 3.931], [-3.93, -1.39, 3.931], [-5.896, -2.83, 3.931], [-7.861, -1.39, 3.931], [-1.965, -2.83, 3.931], [-7.852, -5.523, 5.908], [-9.824, -9.74, 5.866], [-3.938, -5.522, 5.906], [-5.897, -9.73, 5.903], [-7.856, -11.079, 5.901], [-5.894, -4.167, 5.906], [-3.934, -11.076, 5.9], [-1.966, -4.188, 5.884], [-7.867, -1.414, 7.861], [-3.921, -1.392, 7.87], [-3.936, -6.941, 7.89], [-7.856, -6.946, 7.891], [-9.831, -8.38, 7.798], [-1.974, -2.844, 7.834], [-5.884, -2.822, 7.874], [-5.89, -8.394, 7.875], [-7.861, 0.035, 9.808], [-9.828, -9.778, 9.698], [-3.939, -5.52, 9.89], [-7.856, -5.476, 9.861], [-3.932, 0.013, 9.868], [-1.978, -4.176, 9.796], [-5.894, -9.764, 9.84], [-5.891, -4.153, 9.855], [-9.837, -8.295, 11.497], [-2.076, -2.791, 11.705], [-7.818, -6.996, 11.749], [-5.792, -8.345, 11.743], [-3.892, -6.864, 11.905], [-7.896, -1.423, 11.846], [-5.825, -2.818, 11.823], [-3.938, -1.293, 11.93], [-9.789, -9.724, 13.318], [-1.879, -4.25, 13.576], [-11.754, -10.902, 13.701], [-5.832, -9.49, 13.851], [-8.586, -6.278, 13.937], [-5.484, -3.855, 14.008], [-3.778, -5.796, 14.434], [-3.911, 0.058, 14.278], [-7.791, -2.633, 14.552], [-6.623, -5.472, 15.291], [-9.706, -8.696, 15.395], [-5.72, -7.796, 15.557], [-6.323, -0.385, 15.654], [-2.076, -3.967, 15.914], [-2.333, -1.588, 15.698], [-4.929, -10.39, 16.373], [-4.955, -2.8, 16.385], [-8.892, -6.473, 16.686], [-7.541, -8.934, 17.034], [-3.579, -7.797, 17.072], [-3.626, -5.27, 17.27], [-7.397, -1.605, 17.49], [-3.375, -0.272, 17.495], [-7.458, -4.078, 17.303], [-2.158, -2.781, 18.406], [-6.023, -6.474, 18.13], [-9.994, -10.153, 18.158], [-8.357, -7.787, 19.212], [-0.872, -0.275, 19.123], [-4.603, -4.014, 19.179], [-4.855, -1.54, 19.04], [-8.488, -5.279, 19.25], [-4.459, -8.944, 19.2], [-3.248, -6.482, 19.966], [-7.234, -10.255, 20.102], [-7.234, -2.8, 20.066], [-5.864, -5.282, 20.893], [-9.868, -8.963, 20.827], [-1.774, -1.556, 21.074], [-1.935, -4.026, 20.956], [-5.952, -7.762, 20.81], [-5.734, -0.303, 21.029], [-4.457, -2.783, 21.828], [-8.378, -6.481, 21.889], [-4.458, -10.189, 21.864], [-2.952, -7.756, 22.792], [-3.12, -0.323, 22.736], [-6.975, -4.04, 22.75], [-7.066, -1.548, 22.694], [-3.084, -5.284, 22.718], [-6.886, -8.964, 22.834], [-5.576, -6.519, 23.563], [-9.551, -10.257, 23.746], [-1.662, -2.815, 23.703], [-8.046, -5.261, 24.67], [-4.307, -8.947, 24.51], [-4.199, -1.572, 24.567], [-4.19, -4.055, 24.55], [-8.312, -7.756, 24.469], [-8.147, -0.316, 24.562], [-6.702, -2.706, 25.308], [-2.802, -6.496, 25.4], [-6.712, -10.262, 25.399]]}}, {"contact_face": "(011)", "contact_strains_percent": [4.3, -0.1], "area_angstrom2": 87.4, "formula": "As27Ga91P25Sc26", "electron_barrier_eV": 1.02, "hole_barrier_eV": 0.79, "interface_energy_J_per_m2": 0.61, "rough_electron_barriers_at_the_semiconductors_upper_and_lower_faces_from_the_field_in_its_middle_eV": [0.86, 1.17], "k_mesh": [6, 2, 1], "largest_force_eV_per_angstrom": 0.071, "relaxation_settled": true, "thickest_mixed_layer_angstrom": 2.1, "contact_atoms": 68, "contact_atoms_over_3.6_angstrom_from_the_semiconductors": 42, "structure_from_the_learned_potential": {"lattice_angstrom": [[0.0, 5.561, 0.0], [-15.722, 0.0, 0.0], [-1.707, -2.231, 39.435]], "species": ["Ga", "Ga", "Sc", "Ga", "Sc", "Sc", "Ga", "Sc", "Ga", "Ga", "Sc", "Sc", "Sc", "Sc", "Ga", "Ga", "P", "Ga", "Ga", "Ga", "As", "Ga", "As", "As", "Ga", "As", "Ga", "P", "P", "P", "P", "Ga", "Ga", "Ga", "Ga", "Ga", "Ga", "Ga", "Ga", "As", "As", "As", "As", "Ga", "P", "Ga", "P", "Ga", "P", "Ga", "P", "As", "Ga", "As", "Ga", "As", "Ga", "As", "Ga", "Ga", "P", "Ga", "P", "Ga", "P", "Ga", "P", "As", "Ga", "As", "Ga", "As", "Ga", "As", "Ga", "Ga", "P", "Ga", "P", "Ga", "P", "Ga", "P", "As", "Ga", "As", "Ga", "As", "Ga", "As", "Ga", "Ga", "P", "Ga", "P", "Ga", "P", "Ga", "P", "As", "As", "Ga", "As", "As", "Ga", "Ga", "Ga", "Ga", "Ga", "P", "P", "Ga", "Ga", "P", "P", "Sc", "As", "Sc", "As", "Ga", "Ga", "As", "Sc", "Sc", "Sc", "Ga", "Ga", "Sc", "Ga", "Ga", "Sc", "Sc", "Sc", "Ga", "Sc", "Ga", "Ga", "Ga", "Ga", "Ga", "Ga", "Ga", "Ga", "Ga", "Ga", "Ga", "Ga", "Ga", "Ga", "Sc", "Sc", "Sc", "Sc", "Sc", "Sc", "Sc", "Sc", "Ga", "Ga", "Ga", "Ga", "Ga", "Ga", "Ga", "Ga", "Ga", "Ga", "Ga", "Ga"], "cartesian_positions_angstrom": [[-2.045, 0.499, -16.806], [-6.035, 4.834, -16.528], [-7.189, 2.002, -16.353], [-13.667, 2.0, -16.344], [-14.884, 4.875, -16.402], [-10.958, 0.645, -16.275], [-9.854, 3.368, -16.173], [-2.802, 3.297, -16.106], [-5.195, 3.244, -14.714], [-1.496, 5.141, -14.486], [-8.044, 4.75, -14.445], [-12.07, 3.56, -14.32], [-4.33, 0.357, -14.329], [-15.573, 2.36, -14.188], [-9.466, 1.692, -14.127], [-12.748, 0.852, -14.046], [-2.29, 1.773, -13.854], [-14.799, 5.056, -13.744], [-6.825, 1.593, -13.661], [-9.788, 2.82, -11.87], [-4.048, 4.344, -11.957], [-13.564, 2.534, -11.848], [-11.795, 4.284, -11.828], [-7.849, 4.328, -11.826], [-2.159, 2.808, -11.727], [-15.648, 3.963, -11.734], [-5.93, 2.778, -11.653], [-9.825, 1.45, -9.879], [-1.981, 1.359, -9.848], [-13.718, 1.337, -9.825], [-5.891, 1.431, -9.728], [-15.7, 5.587, -9.841], [-3.979, 5.599, -9.853], [-7.86, 5.677, -9.826], [-11.742, 5.614, -9.802], [-13.746, 2.733, -7.879], [-9.805, 2.74, -7.876], [-1.97, 2.71, -7.87], [-5.897, 2.765, -7.799], [-7.864, 4.202, -7.869], [-0.004, 4.155, -7.87], [-11.774, 4.16, -7.859], [-3.916, 4.168, -7.874], [-11.787, 0.048, -5.896], [-13.755, 1.392, -5.909], [-7.867, 0.049, -5.893], [-9.826, 1.396, -5.904], [-3.924, 0.043, -5.902], [-5.895, 1.384, -5.874], [0.004, 0.044, -5.897], [-1.959, 1.386, -5.899], [-11.791, 4.171, -3.931], [-13.756, 2.732, -3.931], [-7.861, 4.171, -3.931], [-9.826, 2.732, -3.931], [-3.93, 4.171, -3.931], [-5.896, 2.732, -3.931], [0.0, 4.171, -3.931], [-1.965, 2.732, -3.931], [-11.791, 0.049, -1.965], [-13.756, 1.39, -1.965], [-7.861, 0.049, -1.965], [-9.826, 1.39, -1.965], [-3.93, 0.049, -1.965], [-5.896, 1.39, -1.965], [0.0, 0.049, -1.965], [-1.965, 1.39, -1.965], [-11.791, 4.171, 0.0], [-13.756, 2.732, 0.0], [-7.861, 4.171, 0.0], [-9.826, 2.732, 0.0], [-3.93, 4.171, 0.0], [-5.896, 2.732, 0.0], [0.0, 4.171, 0.0], [-1.965, 2.732, 0.0], [-11.791, 0.049, 1.965], [-13.756, 1.39, 1.965], [-7.861, 0.049, 1.965], [-9.826, 1.39, 1.965], [-3.93, 0.049, 1.965], [-5.896, 1.39, 1.965], [0.0, 0.049, 1.965], [-1.965, 1.39, 1.965], [-11.791, 4.171, 3.931], [-13.756, 2.732, 3.931], [-7.861, 4.171, 3.931], [-9.826, 2.732, 3.931], [-3.93, 4.171, 3.931], [-5.896, 2.732, 3.931], [0.0, 4.171, 3.931], [-1.965, 2.732, 3.931], [-11.733, 0.064, 5.889], [-13.746, 1.349, 5.816], [-7.847, -0.022, 5.972], [-9.786, 1.387, 5.926], [-3.978, 0.065, 5.858], [-5.937, 1.392, 5.939], [-0.049, 0.082, 5.86], [-2.0, 1.412, 5.909], [-4.024, 4.134, 7.753], [-0.025, 4.187, 7.799], [-13.724, 2.856, 7.591], [-11.725, 4.19, 7.903], [-7.848, 4.152, 8.032], [-2.038, 2.787, 7.869], [-9.744, 2.639, 7.947], [-5.943, 2.642, 7.995], [-4.023, 5.602, 9.629], [-0.025, 5.728, 9.655], [-13.77, 1.589, 9.511], [-2.048, 1.379, 9.798], [-12.041, 5.567, 10.089], [-7.743, 5.506, 10.115], [-9.84, 1.212, 9.946], [-5.878, 1.451, 10.083], [-11.624, 2.911, 10.423], [-3.596, 4.021, 11.47], [-14.705, 2.597, 11.695], [-15.314, 5.212, 11.977], [-2.77, 1.673, 12.134], [-7.456, 4.882, 12.541], [-10.31, 4.007, 12.563], [-5.548, 2.653, 12.729], [-9.569, 1.295, 12.867], [-12.812, 5.289, 12.958], [-4.62, 5.526, 13.124], [-12.368, 2.506, 13.13], [-1.679, 4.167, 13.33], [-0.632, 1.481, 13.533], [-7.75, 2.888, 14.626], [-6.653, 5.551, 15.046], [-2.917, 1.316, 15.089], [-14.408, 2.622, 15.192], [-3.836, 4.144, 15.22], [-10.515, 4.033, 15.19], [-11.569, 1.29, 15.203], [-15.606, 5.47, 15.379], [-9.175, 1.164, 15.946], [-13.178, 5.114, 15.985], [-5.543, 2.476, 15.98], [-1.448, 3.656, 16.122], [-4.55, 5.848, 17.19], [-0.569, 1.598, 17.325], [-8.403, 4.44, 17.055], [-12.33, 3.019, 17.229], [-6.096, 4.047, 18.045], [-2.155, 5.366, 18.083], [-9.93, 2.684, 18.037], [-13.876, 1.235, 18.046], [-7.136, 1.292, 18.144], [-3.24, 2.662, 18.122], [-11.044, 5.481, 18.111], [-14.983, 4.063, 18.147], [-4.373, 5.373, 20.042], [-0.289, 1.149, 20.126], [-8.243, 4.024, 20.058], [-12.122, 2.596, 20.053], [-5.35, 2.656, 20.17], [-1.426, 3.986, 20.191], [-9.323, 1.262, 20.108], [-13.234, 5.42, 20.115], [-6.959, 0.929, 21.025], [-2.938, 2.081, 20.895], [-10.917, 5.098, 21.037], [-14.741, 3.64, 21.034], [-6.154, 4.394, 22.181], [-2.032, 5.64, 22.252], [-10.111, 2.866, 22.096], [-13.849, 1.504, 22.156]]}, "structure_relaxed_in_r2scan": {"lattice_angstrom": [[0.0, 5.561, 0.0], [-15.722, 0.0, 0.0], [-1.728, -2.23, 39.419]], "species": ["Ga", "Ga", "Sc", "Ga", "Sc", "Sc", "Ga", "Sc", "Ga", "Ga", "Sc", "Sc", "Sc", "Sc", "Ga", "Ga", "P", "Ga", "Ga", "Ga", "As", "Ga", "As", "As", "Ga", "As", "Ga", "P", "P", "P", "P", "Ga", "Ga", "Ga", "Ga", "Ga", "Ga", "Ga", "Ga", "As", "As", "As", "As", "Ga", "P", "Ga", "P", "Ga", "P", "Ga", "P", "As", "Ga", "As", "Ga", "As", "Ga", "As", "Ga", "Ga", "P", "Ga", "P", "Ga", "P", "Ga", "P", "As", "Ga", "As", "Ga", "As", "Ga", "As", "Ga", "Ga", "P", "Ga", "P", "Ga", "P", "Ga", "P", "As", "Ga", "As", "Ga", "As", "Ga", "As", "Ga", "Ga", "P", "Ga", "P", "Ga", "P", "Ga", "P", "As", "As", "Ga", "As", "As", "Ga", "Ga", "Ga", "Ga", "Ga", "P", "P", "Ga", "Ga", "P", "P", "Sc", "As", "Sc", "As", "Ga", "Ga", "As", "Sc", "Sc", "Sc", "Ga", "Ga", "Sc", "Ga", "Ga", "Sc", "Sc", "Sc", "Ga", "Sc", "Ga", "Ga", "Ga", "Ga", "Ga", "Ga", "Ga", "Ga", "Ga", "Ga", "Ga", "Ga", "Ga", "Ga", "Sc", "Sc", "Sc", "Sc", "Sc", "Sc", "Sc", "Sc", "Ga", "Ga", "Ga", "Ga", "Ga", "Ga", "Ga", "Ga", "Ga", "Ga", "Ga", "Ga"], "cartesian_positions_angstrom": [[-2.022, 0.479, -16.81], [-6.023, 4.814, -16.498], [-7.203, 1.997, -16.356], [-13.66, 2.032, -16.365], [-14.844, 4.91, -16.387], [-10.98, 0.648, -16.292], [-9.856, 3.342, -16.246], [-2.766, 3.269, -16.067], [-5.176, 3.18, -14.769], [-1.516, 5.109, -14.453], [-8.108, 4.73, -14.4], [-12.088, 3.588, -14.323], [-4.357, 0.341, -14.279], [-15.592, 2.324, -14.202], [-9.474, 1.725, -14.146], [-12.85, 0.878, -14.083], [-2.294, 1.745, -13.82], [-14.828, 5.009, -13.745], [-6.842, 1.619, -13.679], [-9.774, 2.818, -11.882], [-4.052, 4.355, -11.927], [-13.547, 2.535, -11.847], [-11.782, 4.285, -11.826], [-7.827, 4.331, -11.791], [-2.151, 2.826, -11.722], [-15.633, 3.955, -11.702], [-5.924, 2.757, -11.666], [-9.822, 1.45, -9.877], [-1.987, 1.377, -9.84], [-13.711, 1.334, -9.822], [-5.884, 1.432, -9.718], [-15.708, 5.613, -9.834], [-3.973, 5.603, -9.845], [-7.856, 5.688, -9.807], [-11.738, 5.608, -9.796], [-13.75, 2.737, -7.884], [-9.806, 2.737, -7.877], [-1.968, 2.717, -7.866], [-5.894, 2.768, -7.798], [-7.862, 4.2, -7.863], [-0.004, 4.166, -7.872], [-11.772, 4.158, -7.855], [-3.917, 4.175, -7.863], [-11.788, 0.051, -5.9], [-13.754, 1.395, -5.906], [-7.866, 0.052, -5.894], [-9.825, 1.395, -5.9], [-3.921, 0.048, -5.901], [-5.894, 1.387, -5.869], [0.006, 0.048, -5.901], [-1.957, 1.39, -5.892], [-11.791, 4.171, -3.931], [-13.756, 2.732, -3.931], [-7.861, 4.171, -3.931], [-9.826, 2.732, -3.931], [-3.93, 4.171, -3.931], [-5.896, 2.732, -3.931], [0.0, 4.171, -3.931], [-1.965, 2.732, -3.931], [-11.791, 0.049, -1.965], [-13.756, 1.39, -1.965], [-7.861, 0.049, -1.965], [-9.826, 1.39, -1.965], [-3.93, 0.049, -1.965], [-5.896, 1.39, -1.965], [0.0, 0.049, -1.965], [-1.965, 1.39, -1.965], [-11.791, 4.171, 0.0], [-13.756, 2.732, 0.0], [-7.861, 4.171, 0.0], [-9.826, 2.732, 0.0], [-3.93, 4.171, 0.0], [-5.896, 2.732, 0.0], [0.0, 4.171, 0.0], [-1.965, 2.732, 0.0], [-11.791, 0.049, 1.965], [-13.756, 1.39, 1.965], [-7.861, 0.049, 1.965], [-9.826, 1.39, 1.965], [-3.93, 0.049, 1.965], [-5.896, 1.39, 1.965], [0.0, 0.049, 1.965], [-1.965, 1.39, 1.965], [-11.791, 4.171, 3.931], [-13.756, 2.732, 3.931], [-7.861, 4.171, 3.931], [-9.826, 2.732, 3.931], [-3.93, 4.171, 3.931], [-5.896, 2.732, 3.931], [0.0, 4.171, 3.931], [-1.965, 2.732, 3.931], [-11.731, 0.075, 5.881], [-13.748, 1.352, 5.815], [-7.846, -0.017, 5.965], [-9.782, 1.389, 5.919], [-3.966, 0.065, 5.864], [-5.928, 1.388, 5.927], [-0.046, 0.079, 5.866], [-1.993, 1.412, 5.906], [-4.012, 4.131, 7.756], [-0.017, 4.184, 7.808], [-13.725, 2.843, 7.605], [-11.72, 4.182, 7.872], [-7.846, 4.158, 8.018], [-2.025, 2.772, 7.882], [-9.746, 2.647, 7.938], [-5.941, 2.64, 7.977], [-4.014, 5.619, 9.629], [-0.021, 5.723, 9.669], [-13.746, 1.548, 9.507], [-2.032, 1.374, 9.804], [-11.989, 5.574, 10.018], [-7.713, 5.489, 10.124], [-9.817, 1.24, 9.928], [-5.872, 1.468, 10.052], [-11.626, 2.907, 10.469], [-3.592, 4.035, 11.471], [-14.705, 2.6, 11.668], [-15.28, 5.196, 11.996], [-2.803, 1.692, 12.145], [-7.489, 4.85, 12.564], [-10.293, 3.998, 12.569], [-5.55, 2.628, 12.703], [-9.525, 1.328, 12.89], [-12.747, 5.303, 12.901], [-4.565, 5.524, 13.144], [-12.38, 2.511, 13.13], [-1.684, 4.172, 13.325], [-0.63, 1.466, 13.482], [-7.711, 2.88, 14.774], [-6.654, 5.582, 15.032], [-2.855, 1.297, 15.122], [-14.429, 2.63, 15.178], [-3.837, 4.135, 15.234], [-10.468, 4.054, 15.182], [-11.59, 1.324, 15.219], [-15.688, 5.55, 15.431], [-9.194, 1.148, 15.964], [-13.202, 5.137, 15.91], [-5.464, 2.438, 16.016], [-1.449, 3.668, 16.099], [-4.569, 5.814, 17.185], [-0.607, 1.618, 17.321], [-8.409, 4.459, 17.087], [-12.362, 3.065, 17.204], [-6.085, 4.012, 18.046], [-2.152, 5.371, 18.082], [-9.937, 2.685, 18.017], [-13.888, 1.263, 18.032], [-7.157, 1.29, 18.134], [-3.272, 2.676, 18.132], [-11.066, 5.486, 18.112], [-14.998, 4.089, 18.152], [-4.382, 5.367, 20.04], [-0.28, 1.165, 20.098], [-8.23, 4.016, 20.045], [-12.127, 2.602, 20.044], [-5.368, 2.654, 20.252], [-1.447, 3.987, 20.214], [-9.334, 1.252, 20.104], [-13.24, 5.441, 20.118], [-6.962, 0.907, 21.037], [-2.93, 2.066, 20.884], [-10.902, 5.063, 21.014], [-14.732, 3.658, 21.018], [-6.172, 4.384, 22.21], [-2.065, 5.64, 22.239], [-10.123, 2.852, 22.096], [-13.88, 1.52, 22.139]]}}, {"contact_face": "(101)", "contact_strains_percent": [5.4, -5.5], "area_angstrom2": 87.4, "formula": "As30Ga89P28Sc24", "electron_barrier_eV": 1.02, "hole_barrier_eV": 0.79, "interface_energy_J_per_m2": 0.4, "rough_electron_barriers_at_the_semiconductors_upper_and_lower_faces_from_the_field_in_its_middle_eV": [0.85, 1.19], "k_mesh": [4, 2, 1], "largest_force_eV_per_angstrom": 0.089, "relaxation_settled": true, "thickest_mixed_layer_angstrom": 0.4, "contact_atoms": 60, "contact_atoms_over_3.6_angstrom_from_the_semiconductors": 38, "structure_from_the_learned_potential": {"lattice_angstrom": [[3.93, 5.561, 0.0], [-11.791, 5.561, 0.0], [-0.355, 1.995, 40.015]], "species": ["Ga", "Ga", "Ga", "Ga", "Ga", "Ga", "Ga", "Ga", "Ga", "Ga", "Ga", "Ga", "Sc", "Sc", "Sc", "Sc", "Sc", "Sc", "As", "As", "Ga", "As", "Ga", "As", "As", "As", "Ga", "Ga", "P", "P", "Ga", "Ga", "Ga", "Ga", "P", "P", "Ga", "Ga", "Ga", "Ga", "As", "As", "As", "As", "Ga", "P", "Ga", "P", "Ga", "P", "Ga", "P", "As", "Ga", "As", "Ga", "As", "Ga", "As", "Ga", "Ga", "P", "Ga", "P", "Ga", "P", "Ga", "P", "As", "Ga", "As", "Ga", "As", "Ga", "As", "Ga", "Ga", "P", "Ga", "P", "Ga", "P", "Ga", "P", "As", "Ga", "As", "Ga", "As", "Ga", "As", "Ga", "Ga", "P", "Ga", "P", "Ga", "P", "Ga", "P", "As", "As", "As", "As", "Ga", "Ga", "Ga", "Ga", "Ga", "Ga", "Ga", "P", "Ga", "P", "P", "P", "As", "Ga", "Ga", "Ga", "Ga", "As", "As", "As", "Ga", "Sc", "P", "P", "P", "P", "Sc", "Sc", "Sc", "Sc", "Sc", "Ga", "Ga", "Ga", "Ga", "Ga", "Ga", "Ga", "Ga", "Ga", "Ga", "Ga", "Ga", "Sc", "Sc", "Sc", "Sc", "Sc", "Sc", "Ga", "Ga", "Ga", "Ga", "Ga", "Ga", "Ga", "Ga", "Ga", "Ga", "Ga", "Ga", "Sc", "Sc", "Sc", "Sc", "Sc", "Sc"], "cartesian_positions_angstrom": [[-5.381, 5.348, -16.785], [-3.867, 7.723, -16.653], [-9.094, 7.751, -16.566], [-10.629, 5.556, -16.558], [-2.344, 1.961, -16.4], [-0.046, 5.143, -16.436], [-1.522, 7.093, -15.795], [-6.744, 7.134, -15.744], [-4.01, 3.653, -15.499], [-5.257, 9.361, -15.407], [-0.372, 1.184, -14.848], [1.192, 3.256, -14.758], [-7.914, 9.362, -14.429], [-6.597, 3.913, -14.342], [-1.565, 3.922, -14.229], [-4.175, 6.098, -14.151], [0.972, 6.053, -13.852], [-9.346, 5.918, -13.651], [-6.744, 6.621, -13.38], [-1.696, 6.711, -13.397], [-9.736, 8.352, -12.055], [-3.935, 4.358, -11.975], [-2.025, 2.575, -11.896], [-7.704, 10.0, -11.9], [0.045, 4.202, -11.916], [-7.982, 4.025, -11.882], [-6.026, 8.232, -11.55], [-1.868, 8.401, -11.541], [-9.738, 7.035, -9.932], [-1.98, 1.423, -9.829], [-3.927, 5.599, -9.867], [0.006, 5.573, -9.871], [-7.921, 5.506, -9.852], [-7.806, 11.305, -9.848], [-1.951, 6.938, -9.734], [-5.959, 6.83, -9.701], [-9.78, 8.314, -7.906], [-1.96, 2.745, -7.847], [-5.933, 8.269, -7.806], [-1.956, 8.304, -7.796], [-7.837, 9.785, -7.91], [0.019, 4.158, -7.888], [-3.921, 4.177, -7.877], [-7.89, 4.122, -7.855], [-7.882, 5.595, -5.901], [-5.913, 6.927, -5.869], [-3.931, 5.605, -5.898], [-1.957, 6.935, -5.874], [0.013, 0.052, -5.904], [-9.818, 6.971, -5.922], [0.014, 5.594, -5.908], [-1.959, 1.387, -5.898], [-7.861, 4.171, -3.931], [-5.896, 8.293, -3.931], [-3.93, 4.171, -3.931], [-1.965, 8.293, -3.931], [-7.861, 9.732, -3.931], [-9.826, 8.293, -3.931], [0.0, 4.171, -3.931], [-1.965, 2.732, -3.931], [-7.861, 5.61, -1.965], [-5.896, 6.951, -1.965], [-3.93, 5.61, -1.965], [-1.965, 6.951, -1.965], [0.0, 0.049, -1.965], [-9.826, 6.951, -1.965], [0.0, 5.61, -1.965], [-1.965, 1.39, -1.965], [-7.861, 4.171, 0.0], [-5.896, 8.293, 0.0], [-3.93, 4.171, 0.0], [-1.965, 8.293, 0.0], [-7.861, 9.732, 0.0], [-9.826, 8.293, 0.0], [0.0, 4.171, 0.0], [-1.965, 2.732, 0.0], [-7.861, 5.61, 1.965], [-5.896, 6.951, 1.965], [-3.93, 5.61, 1.965], [-1.965, 6.951, 1.965], [0.0, 0.049, 1.965], [-9.826, 6.951, 1.965], [0.0, 5.61, 1.965], [-1.965, 1.39, 1.965], [-7.861, 4.171, 3.931], [-5.896, 8.293, 3.931], [-3.93, 4.171, 3.931], [-1.965, 8.293, 3.931], [-7.861, 9.732, 3.931], [-9.826, 8.293, 3.931], [0.0, 4.171, 3.931], [-1.965, 2.732, 3.931], [-7.87, 5.609, 5.891], [-5.897, 6.941, 5.889], [-3.922, 5.618, 5.882], [-1.957, 6.958, 5.904], [-0.015, 0.025, 5.909], [-9.843, 6.934, 5.902], [0.0, 5.593, 5.908], [-1.97, 1.377, 5.882], [-3.912, 4.194, 7.856], [-7.869, 4.171, 7.864], [-7.882, 9.675, 7.879], [-0.01, 4.164, 7.896], [-1.961, 2.725, 7.823], [-1.95, 8.329, 7.846], [-5.9, 8.289, 7.832], [-9.862, 8.256, 7.871], [-3.887, 5.678, 9.782], [-7.9, 11.084, 9.849], [-7.872, 5.58, 9.838], [-1.961, 1.334, 9.744], [-0.011, 5.585, 9.88], [-5.915, 6.955, 9.812], [-1.931, 6.997, 9.82], [-9.878, 6.89, 9.858], [-3.765, 4.217, 11.72], [-1.848, 8.406, 11.717], [-5.89, 8.372, 11.7], [-1.858, 2.634, 11.686], [1.736, 2.722, 11.773], [-7.834, 4.214, 11.891], [-0.073, 4.29, 11.948], [-8.037, 9.72, 11.971], [2.886, 6.232, 13.326], [-8.143, 6.225, 13.578], [-10.576, 6.967, 13.783], [-3.114, 4.99, 13.934], [-5.929, 7.335, 13.901], [-1.117, 7.801, 14.011], [-0.596, 5.238, 14.494], [-6.77, 9.906, 14.631], [-3.54, 7.545, 14.735], [-2.667, 2.566, 14.852], [-5.36, 4.73, 15.153], [2.132, 5.057, 15.489], [0.811, 2.833, 15.672], [-8.155, 4.874, 15.903], [-6.928, 7.231, 16.208], [-2.733, 5.132, 16.454], [-1.181, 7.305, 16.453], [-8.101, 9.306, 16.975], [-1.304, 3.19, 17.193], [1.048, 6.546, 17.244], [-9.834, 6.404, 17.085], [-4.594, 6.616, 17.253], [-2.897, 8.839, 17.329], [-5.546, 9.235, 18.209], [1.171, 3.619, 18.444], [-4.135, 3.675, 18.406], [-0.396, 0.407, 18.687], [-1.61, 5.854, 18.972], [-6.879, 5.801, 18.761], [0.977, 6.248, 19.78], [-4.265, 6.3, 19.725], [-9.538, 6.32, 19.606], [-7.994, 8.539, 19.497], [-1.358, 2.998, 19.737], [-2.668, 8.496, 19.8], [0.667, 2.141, 20.938], [-0.54, 7.756, 21.064], [-5.919, 7.834, 20.776], [-8.254, 4.466, 20.867], [2.346, 4.448, 20.942], [-2.932, 4.397, 21.085], [-6.889, 10.486, 21.882], [-0.299, 4.738, 21.991], [-5.621, 4.887, 21.795], [-1.764, 1.466, 22.397], [-3.014, 7.045, 22.348], [-8.359, 7.15, 22.231]]}, "structure_relaxed_in_r2scan": {"lattice_angstrom": [[3.93, 5.561, 0.0], [-11.791, 5.561, 0.0], [-0.361, 1.977, 40.06]], "species": ["Ga", "Ga", "Ga", "Ga", "Ga", "Ga", "Ga", "Ga", "Ga", "Ga", "Ga", "Ga", "Sc", "Sc", "Sc", "Sc", "Sc", "Sc", "As", "As", "Ga", "As", "Ga", "As", "As", "As", "Ga", "Ga", "P", "P", "Ga", "Ga", "Ga", "Ga", "P", "P", "Ga", "Ga", "Ga", "Ga", "As", "As", "As", "As", "Ga", "P", "Ga", "P", "Ga", "P", "Ga", "P", "As", "Ga", "As", "Ga", "As", "Ga", "As", "Ga", "Ga", "P", "Ga", "P", "Ga", "P", "Ga", "P", "As", "Ga", "As", "Ga", "As", "Ga", "As", "Ga", "Ga", "P", "Ga", "P", "Ga", "P", "Ga", "P", "As", "Ga", "As", "Ga", "As", "Ga", "As", "Ga", "Ga", "P", "Ga", "P", "Ga", "P", "Ga", "P", "As", "As", "As", "As", "Ga", "Ga", "Ga", "Ga", "Ga", "Ga", "Ga", "P", "Ga", "P", "P", "P", "As", "Ga", "Ga", "Ga", "Ga", "As", "As", "As", "Ga", "Sc", "P", "P", "P", "P", "Sc", "Sc", "Sc", "Sc", "Sc", "Ga", "Ga", "Ga", "Ga", "Ga", "Ga", "Ga", "Ga", "Ga", "Ga", "Ga", "Ga", "Sc", "Sc", "Sc", "Sc", "Sc", "Sc", "Ga", "Ga", "Ga", "Ga", "Ga", "Ga", "Ga", "Ga", "Ga", "Ga", "Ga", "Ga", "Sc", "Sc", "Sc", "Sc", "Sc", "Sc"], "cartesian_positions_angstrom": [[-5.377, 5.35, -16.768], [-3.868, 7.682, -16.684], [-9.105, 7.717, -16.611], [-10.587, 5.547, -16.546], [-2.391, 1.94, -16.419], [-0.055, 5.179, -16.51], [-1.515, 7.093, -15.778], [-6.755, 7.106, -15.728], [-3.99, 3.649, -15.5], [-5.249, 9.307, -15.382], [-0.354, 1.192, -14.929], [1.163, 3.366, -15.002], [-7.927, 9.366, -14.452], [-6.584, 3.887, -14.372], [-1.528, 3.951, -14.256], [-4.175, 6.072, -14.163], [1.013, 6.053, -13.806], [-9.297, 5.827, -13.553], [-6.726, 6.605, -13.355], [-1.711, 6.71, -13.387], [-9.756, 8.269, -12.079], [-3.921, 4.358, -11.981], [-2.021, 2.574, -11.893], [-7.695, 10.039, -11.919], [0.054, 4.193, -11.904], [-7.985, 4.018, -11.842], [-6.065, 8.241, -11.557], [-1.867, 8.408, -11.551], [-9.747, 7.051, -9.866], [-1.976, 1.423, -9.815], [-3.929, 5.617, -9.885], [0.01, 5.575, -9.879], [-7.931, 5.523, -9.829], [-7.8, 11.312, -9.842], [-1.947, 6.951, -9.734], [-5.964, 6.849, -9.696], [-9.782, 8.316, -7.875], [-1.964, 2.743, -7.849], [-5.938, 8.269, -7.804], [-1.953, 8.302, -7.8], [-7.84, 9.789, -7.901], [0.015, 4.165, -7.882], [-3.924, 4.188, -7.884], [-7.888, 4.12, -7.843], [-7.88, 5.597, -5.903], [-5.91, 6.931, -5.862], [-3.93, 5.606, -5.907], [-1.956, 6.941, -5.868], [0.011, 0.059, -5.906], [-9.816, 6.971, -5.897], [0.012, 5.598, -5.911], [-1.961, 1.395, -5.889], [-7.861, 4.171, -3.931], [-5.896, 8.293, -3.931], [-3.93, 4.171, -3.931], [-1.965, 8.293, -3.931], [-7.861, 9.732, -3.931], [-9.826, 8.293, -3.931], [0.0, 4.171, -3.931], [-1.965, 2.732, -3.931], [-7.861, 5.61, -1.965], [-5.896, 6.951, -1.965], [-3.93, 5.61, -1.965], [-1.965, 6.951, -1.965], [0.0, 0.049, -1.965], [-9.826, 6.951, -1.965], [0.0, 5.61, -1.965], [-1.965, 1.39, -1.965], [-7.861, 4.171, 0.0], [-5.896, 8.293, 0.0], [-3.93, 4.171, 0.0], [-1.965, 8.293, 0.0], [-7.861, 9.732, 0.0], [-9.826, 8.293, 0.0], [0.0, 4.171, 0.0], [-1.965, 2.732, 0.0], [-7.861, 5.61, 1.965], [-5.896, 6.951, 1.965], [-3.93, 5.61, 1.965], [-1.965, 6.951, 1.965], [0.0, 0.049, 1.965], [-9.826, 6.951, 1.965], [0.0, 5.61, 1.965], [-1.965, 1.39, 1.965], [-7.861, 4.171, 3.931], [-5.896, 8.293, 3.931], [-3.93, 4.171, 3.931], [-1.965, 8.293, 3.931], [-7.861, 9.732, 3.931], [-9.826, 8.293, 3.931], [0.0, 4.171, 3.931], [-1.965, 2.732, 3.931], [-7.868, 5.611, 5.894], [-5.895, 6.949, 5.886], [-3.921, 5.621, 5.875], [-1.958, 6.966, 5.898], [-0.016, 0.032, 5.906], [-9.842, 6.941, 5.895], [-0.004, 5.6, 5.907], [-1.971, 1.385, 5.88], [-3.913, 4.212, 7.842], [-7.865, 4.186, 7.868], [-7.884, 9.687, 7.863], [-0.011, 4.178, 7.891], [-1.967, 2.737, 7.825], [-1.946, 8.337, 7.848], [-5.896, 8.296, 7.837], [-9.866, 8.261, 7.867], [-3.881, 5.687, 9.783], [-7.908, 11.103, 9.831], [-7.872, 5.609, 9.846], [-1.964, 1.355, 9.741], [-0.016, 5.608, 9.879], [-5.909, 6.973, 9.809], [-1.932, 7.021, 9.817], [-9.881, 6.911, 9.838], [-3.781, 4.231, 11.694], [-1.858, 8.427, 11.734], [-5.897, 8.408, 11.706], [-1.865, 2.647, 11.71], [1.732, 2.738, 11.761], [-7.84, 4.248, 11.885], [-0.074, 4.314, 11.941], [-8.04, 9.747, 11.938], [2.893, 6.232, 13.32], [-8.136, 6.264, 13.606], [-10.576, 6.978, 13.74], [-3.085, 4.975, 13.943], [-5.89, 7.322, 13.863], [-1.132, 7.786, 13.991], [-0.582, 5.254, 14.534], [-6.762, 9.909, 14.633], [-3.528, 7.481, 14.83], [-2.696, 2.588, 14.868], [-5.333, 4.684, 15.17], [2.172, 5.058, 15.497], [0.862, 2.836, 15.641], [-8.145, 4.864, 15.901], [-6.866, 7.206, 16.172], [-2.71, 5.116, 16.444], [-1.16, 7.337, 16.465], [-8.123, 9.216, 16.955], [-1.287, 3.165, 17.2], [1.066, 6.539, 17.234], [-9.834, 6.398, 17.051], [-4.572, 6.575, 17.31], [-2.89, 8.849, 17.342], [-5.551, 9.215, 18.229], [1.167, 3.566, 18.484], [-4.118, 3.652, 18.412], [-0.409, 0.374, 18.685], [-1.623, 5.847, 18.979], [-6.896, 5.826, 18.753], [0.967, 6.257, 19.788], [-4.283, 6.282, 19.768], [-9.551, 6.335, 19.592], [-7.972, 8.524, 19.514], [-1.381, 2.976, 19.76], [-2.685, 8.489, 19.805], [0.649, 2.104, 20.961], [-0.546, 7.782, 21.056], [-5.906, 7.836, 20.834], [-8.258, 4.469, 20.877], [2.361, 4.427, 20.939], [-2.926, 4.404, 21.109], [-6.889, 10.448, 21.921], [-0.286, 4.682, 22.01], [-5.623, 4.852, 21.836], [-1.744, 1.446, 22.408], [-3.022, 7.04, 22.371], [-8.373, 7.158, 22.26]]}}], "notes_on_the_results": {"notes": ["in 1 of its 4 cells the two crystals have mixed, so the interface isn't abrupt: the barrier there is that of the mixed layer found, and not of the contact's own crystal and face, and the interface energy includes the heat of that reaction, as far as this thin cell and short search let it go", "the search could add or remove atoms at the chemical potentials given, as if from a reservoir, and the interface energy includes what that gained; had the two crystals been their only source, with pure elements left over or the alloy's proportions shifted, the same cells would give 1.09 J/m², or less if those elements reacted in turn"]}, "run_times": ["structure search with the learned potential PET-MAD, 8 runs (130 to 181 atoms): 461 to 954 s each on 16 vCPUs (AMD EPYC, Intel Xeon).", "r²SCAN relaxation in our DFT code, 4 runs (165 to 181 atoms): 171 to 486 s each on 16 vCPUs (AMD EPYC, Intel Xeon).", "r²SCAN single point in our DFT code (165 atoms): 433 s on 60 vCPUs (Intel Xeon).", "r²SCAN single point in our DFT code, 3 runs (169 to 181 atoms): 86 to 157 s each on 60 vCPUs (AMD EPYC, Intel Xeon)."]}